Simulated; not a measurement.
{"formula": "BaPbCr2O8", "space_group": "C2/m", "property": "refractive index and optical absorption", "method": {"name": "r²SCAN by independent particles, moved to HSE06's gap, without excitons, local fields, phonons or spin–orbit coupling", "program": "dft", "known_error": "In our tests on 54 crystals with direct gaps over 1.2 eV, it missed the refractive index measured below the gap by 3% on average, while Abbe numbers were about a quarter too high, and absorption near the edge was often only half the measured."}, "notes": ["If p, d or f levels of Pb form a band edge, spin–orbit coupling mixes them, which can brighten a weak or forbidden transition, though not one that parity forbids, and can shrink the spread between polarisations.", "The chromate ion also absorbs light below this gap, by an excitation within the ion, so the gap is no edge of absorption. The onsets and the Abbe number are then too high, and the index too low.", "The onsets share the error of HSE06's gap. We have no test on chromates, and in our tests on 35 oxides of other early transition metals with wide gaps, HSE06 lay 1.0 eV above the measured edge of absorption on average.", "Coordinates of k are in the reciprocal axes of the conventional cell.", "The remaining notes are on the crystal's structure and ground state.", "The gap in r²SCAN is typically 20 to 30% too narrow, by our tests."], "caution": "Some of these results are doubtful; see the notes after them.", "values": {"refractive_index_at_long_wavelengths": 2.07, "electronic_permittivity": 4.3, "refractive_index_at_589_nm": 2.18, "refractive_index_at_589_nm_by_polarisation": {"at 9° from a": 2.1, "nearly perpendicular to the ab plane": 2.2, "along b": 2.23}, "birefringence_at_long_wavelengths": 0.099, "birefringence_at_589_nm": 0.125, "abbe_number": 13, "onset_of_direct_absorption_at_1_per_μm_eV": 3.54, "onset_above_band_gap_eV": 0.19, "onset_of_direct_absorption_at_10_per_μm_eV": 3.59, "direct_absorption_at_589_nm_per_μm": 0, "efficiency_of_an_ideal_solar_cell_0.5_μm_thick_by_direct_absorption_percent": 1.1}, "structure": {"cell": {"a": 8.471, "b": 5.712, "c": 8.536, "beta": 92.68}, "sites": [["Ba", "2a", 0, 0, 0], ["Pb", "2c", 0, 0, 0.5], ["Cr", "4i", 0.4022, 0, 0.7405], ["O", "4i", 0.2863, 0, 0.5832], ["O", "4i", 0.3089, 0, 0.904], ["O", "8j", 0.0128, 0.2617, 0.7375]], "relaxed_in": "r²SCAN", "starting_structure": "a calculated one from the Open Quantum Materials Database"}, "ground_state": {"method": "r²SCAN", "program": "dft", "energy_above_hull_meV_per_atom": 55, "magnetic_order": "none"}, "notes_on_the_results": {"notes": ["Every transition is moved up by 0.91 eV, which makes the least direct gap 3.54 eV, as in HSE06. The band gap in HSE06 is 3.35 eV, and without phonons nothing is absorbed between the two.", "The transition across r²SCAN's least direct gap, at a point near k = (0.67, 0, −0.25), is weak: its Kane energy 2|p|²/m is 0.67 eV, as a mean over polarisations. No transition at that point up to 3.0 eV higher has a mean Kane energy of 1 eV. But absorption is strong just above that gap, so the transition across the least direct gap doesn't describe the edge.", "Some polarisation reaches 1 per μm at 3.54 eV, and at 3.63 eV all of them do, a spread of 0.09 eV. The first polarisation lies along b and the last at 38° from c, 90° apart.", "Up to 11 eV, the mean ε₂, smoothed by 0.1 eV, has 5 peaks, of which the lowest in energy and the most prominent are 3.6 at 3.8 eV, 4.3 at 4.7 eV, 6.8 at 7.6 eV and 3.8 at 9.3 eV.", "Spin–orbit coupling, which is left out, narrows the least direct gap by 0.10 eV, and may move the onsets by as much."]}, "run_times": {"this_property": ["HSE06 single point with band energies (12 atoms, 48 k-points, bands at 5 k-points): 29 s on 16 vCPUs (Intel Xeon).", "r²SCAN single point with independent-particle optics (12 atoms, 96 k-points, 48-point k-mesh for the optics, 107 bands, k·p interpolation between the k-points): 1.8 min on 4 vCPUs (Intel Xeon).", "r²SCAN single point with independent-particle optics (12 atoms, 96 k-points, 1 k-point for the optics, 36 empty bands): 32 s on 4 vCPUs (Intel Xeon).", "Together these used 17 vCPU-minutes."]}}